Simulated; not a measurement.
{"formula": "Li2Ge4O9", "space_group": "Pca2_1", "property": "band gap", "method": {"name": "HSE06, without phonons or spin–orbit coupling, but for the values that name the coupling", "program": "dft", "known_error": "In our tests on crystals other than halides to which it gave 4 to 6 eV, HSE06 missed 14 measured band gaps by 0.4 eV on average, nearly always too narrow, and 28 edges of absorption by as much, either way."}, "structure": {"cell": {"a": 15.888, "b": 4.634, "c": 9.321}, "sites": [["Li", "4a", 0.0193, 0.0919, 0], ["Li", "4a", 0.2342, 0.9423, 0.1918], ["Ge", "4a", 0.0942, 0.4754, 0.6705], ["Ge", "4a", 0.0985, 0.4985, 0.2507], ["Ge", "4a", 0.1562, 0.9819, 0.4608], ["Ge", "4a", 0.204, 0.4872, 0.9595], ["O", "4a", 0.0043, 0.3424, 0.184], ["O", "4a", 0.0693, 0.7541, 0.3785], ["O", "4a", 0.071, 0.1987, 0.5487], ["O", "4a", 0.1253, 0.343, 0.8424], ["O", "4a", 0.1453, 0.667, 0.0974], ["O", "4a", 0.1611, 0.2063, 0.2957], ["O", "4a", 0.1649, 0.7435, 0.6219], ["O", "4a", 0.2366, 0.744, 0.3697], ["O", "4a", 0.2419, 0.2069, 0.5427]], "relaxed_in": "r²SCAN", "starting_structure": "a measured one from the Crystallography Open Database"}, "values": {"band_gap_eV": 4.89, "gap_type": "direct", "valence_top_at": "Γ", "conduction_bottom_at": "Γ", "least_direct_gap_eV": 4.89, "band_gap_with_spin_orbit_eV": 4.89}, "ground_state": {"method": "r²SCAN", "program": "dft", "energy_above_hull_meV_per_atom": 17, "band_gap_eV": 3.7, "magnetic_order": "none"}, "notes_on_the_results": {"notes": ["Spin–orbit coupling doesn't change the gap in r²SCAN on this structure, and so is taken not to change HSE06's."]}, "run_times": {"this_property": ["HSE06 single point with band energies (60 atoms, 8 k-points, bands at 5 k-points): 39 s on 32 vCPUs (AMD EPYC).", "r²SCAN+SOC single point with band energies (60 atoms, 16 k-points, with a search for the band edges over many further k-points): 6.8 min on 16 vCPUs (AMD EPYC).", "Together these used 2.2 vCPU-hours.", "Of these, the runs added for a study of the band edges with spin–orbit coupling (methods run: r²SCAN+SOC) used 1.8 vCPU-hours.", "A calculation may also rest on runs that weren't added for it."]}}